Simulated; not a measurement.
{"series": "surface segregation, as the crystal changes (dopant: Si; face: (111); cover: H)", "what_changes": "the crystal", "about": "These values are gathered from the members' own records, and the series may have further members that aren't given here. A pair of members is compared in the methods that have both. The methods disagree on it if two put it in opposite orders, each by more than any stated margin, and it's otherwise too close to tell if one is within that margin. Signs are counted likewise. A percentage is null where the mean size is within the margin. Agreement between methods doesn't show that they're right.", "quantities": [{"quantity": "the segregation energy from a deep layer to the lowest site in the outermost layer of the atoms that it replaces, with any cover left in place, in eV", "methods_and_checks": ["Plane-wave PAW DFT on slabs in the DFT code, with no zero-point terms. The structures were relaxed with r²SCAN+rVV10, and any other method is a single point on those. This sort of step missed our check against measurements. Against 6 measured segregation enthalpies on Si(001) and Ge(001), r²SCAN+rVV10 was off by 0.29 eV on average (53% of their mean size), and too low in 4. On the same structures the error was 0.30 eV (53%) in HSE06-D3(BJ), 0.26 eV (47%) in rev-vdW-DF2, 0.28 eV (51%) in RPBE. Of 9 differences over 0.3 eV between those cases, r²SCAN+rVV10 had the right sign in 8, and was off by 0.39 eV (72%) on average. The references are all one laboratory's, from growth that may not have reached equilibrium, and no compound was checked. RPBE has no dispersion term, so can put a state that dispersion binds, as it does a large adsorbed molecule, far too high. The methods' agreement is therefore also counted without it. "], "members": [{"member": "Ge", "r²SCAN+rVV10": -0.15, "HSE06-D3(BJ)": -0.15, "rev-vdW-DF2": -0.16, "RPBE": -0.15}, {"member": "diamond", "r²SCAN+rVV10": -1.65, "HSE06-D3(BJ)": -1.52, "rev-vdW-DF2": -1.65, "RPBE": -1.57, "ωB97M-V": -1.66}], "agreement": {"margin": 0.03, "all methods but RPBE": {"on_each_member's_sign": {"agree": 2, "disagree": 0}, "on_each_pair's_order": {"agree": 1, "disagree": 0}}, "all methods": {"on_each_member's_sign": {"agree": 2, "disagree": 0}, "on_each_pair's_order": {"agree": 1, "disagree": 0}}, "HSE06-D3(BJ) against r²SCAN+rVV10": {"on_each_member's_sign": {"agree": 2, "disagree": 0}, "on_each_pair's_order": {"agree": 1, "disagree": 0}, "mean_difference": 0.065, "mean_absolute_difference_as_percent_of_the_mean_size": 7.2, "mean_absolute_difference_in_changes_between_members_as_percent_of_their_mean_size": 8.7}, "rev-vdW-DF2 against r²SCAN+rVV10": {"on_each_member's_sign": {"agree": 2, "disagree": 0}, "on_each_pair's_order": {"agree": 1, "disagree": 0}, "mean_difference": -0.005, "mean_absolute_difference_as_percent_of_the_mean_size": 0.6, "mean_absolute_difference_in_changes_between_members_as_percent_of_their_mean_size": 0.7}, "RPBE against r²SCAN+rVV10": {"on_each_member's_sign": {"agree": 2, "disagree": 0}, "on_each_pair's_order": {"agree": 1, "disagree": 0}, "mean_difference": 0.04, "mean_absolute_difference_as_percent_of_the_mean_size": 4.4, "mean_absolute_difference_in_changes_between_members_as_percent_of_their_mean_size": 5.3}}}, {"quantity": "the segregation energy from a deep layer to the lowest site in the second outermost layer of the atoms that it replaces, with any cover left in place, in eV", "methods_and_checks": ["Plane-wave PAW DFT on slabs in the DFT code, with no zero-point terms. The structures were relaxed with r²SCAN+rVV10, and any other method is a single point on those. This sort of step missed our check against measurements. Against 6 measured segregation enthalpies on Si(001) and Ge(001), r²SCAN+rVV10 was off by 0.29 eV on average (53% of their mean size), and too low in 4. On the same structures the error was 0.30 eV (53%) in HSE06-D3(BJ), 0.26 eV (47%) in rev-vdW-DF2, 0.28 eV (51%) in RPBE. Of 9 differences over 0.3 eV between those cases, r²SCAN+rVV10 had the right sign in 8, and was off by 0.39 eV (72%) on average. The references are all one laboratory's, from growth that may not have reached equilibrium, and no compound was checked. RPBE has no dispersion term, so can put a state that dispersion binds, as it does a large adsorbed molecule, far too high. The methods' agreement is therefore also counted without it. "], "members": [{"member": "Ge", "r²SCAN+rVV10": -0.02, "HSE06-D3(BJ)": -0.02, "rev-vdW-DF2": -0.02, "RPBE": -0.02}, {"member": "diamond", "r²SCAN+rVV10": -1.35, "HSE06-D3(BJ)": -1.25, "rev-vdW-DF2": -1.26, "RPBE": -1.23, "ωB97M-V": -1.35}], "agreement": {"margin": 0.03, "all methods but RPBE": {"on_each_member's_sign": {"agree": 1, "disagree": 0, "too_close_to_tell": 1}, "on_each_pair's_order": {"agree": 1, "disagree": 0}}, "all methods": {"on_each_member's_sign": {"agree": 1, "disagree": 0, "too_close_to_tell": 1}, "on_each_pair's_order": {"agree": 1, "disagree": 0}}, "HSE06-D3(BJ) against r²SCAN+rVV10": {"on_each_member's_sign": {"agree": 1, "disagree": 0, "too_close_to_tell": 1}, "on_each_pair's_order": {"agree": 1, "disagree": 0}, "mean_difference": 0.05, "mean_absolute_difference_as_percent_of_the_mean_size": 7.3, "mean_absolute_difference_in_changes_between_members_as_percent_of_their_mean_size": 7.5}, "rev-vdW-DF2 against r²SCAN+rVV10": {"on_each_member's_sign": {"agree": 1, "disagree": 0, "too_close_to_tell": 1}, "on_each_pair's_order": {"agree": 1, "disagree": 0}, "mean_difference": 0.045, "mean_absolute_difference_as_percent_of_the_mean_size": 6.6, "mean_absolute_difference_in_changes_between_members_as_percent_of_their_mean_size": 6.8}, "RPBE against r²SCAN+rVV10": {"on_each_member's_sign": {"agree": 1, "disagree": 0, "too_close_to_tell": 1}, "on_each_pair's_order": {"agree": 1, "disagree": 0}, "mean_difference": 0.06, "mean_absolute_difference_as_percent_of_the_mean_size": 8.8, "mean_absolute_difference_in_changes_between_members_as_percent_of_their_mean_size": 9.0}}}]}